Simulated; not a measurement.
{"what": "The passage of one Pt atom through monolayer 1H-MoS₂ with one S vacancy in the upper face, at 2% biaxial tension.", "series": ["Metals through monolayer 1H-MoS₂ with one S vacancy in the upper face, at 2% biaxial tension (the metal changes)", "Pt through monolayer 1H-MoS₂ with one S vacancy in the upper face, under biaxial tension (the strain changes)"], "method": "Plane-wave PAW DFT in our DFT code, with a smooth cutoff about 570 eV, Gaussian smearing of 0.01 eV, a dipole correction and a search for lower electronic states at each minimum and top. Structures, and every value that names no other method, are from r²SCAN+rVV10 on Γ alone, at its own lattice constant. The values of HSE06+rVV10, rev-vdW-DF2, RPBE are single points at those structures, and not their own minima or saddles. HSE06's rVV10 has our DFT code's own fitted damping. RPBE has no dispersion. Each value under energies includes the change that r²SCAN+rVV10 gave on a Γ-centred 3×3 k-mesh. The periodic cell is neutral, with one guest, and the sheet free-standing, with no substrate, metal film or field. Energies are static, with no zero-point or thermal terms, and with collinear spin and no spin–orbit coupling.", "search": "The learned potential PET-MAD-S 1.6 proposed the structures: it dropped the atom on up to ten spots of each face (or of one, where they're alike) and put it at 16 random places in the sheet, all within 2.5 Å of the defect's middle, and relaxed 14 ways through, of which 2 had their minima relaxed in DFT. The minima and tops given here were then relaxed in r²SCAN+rVV10, with every atom free and the cell fixed, the tops by a climbing elastic band. The atom was also dropped into the widest channel in r²SCAN+rVV10 itself. The path is the lowest over all those hops, which may be joined through copies by symmetry. Hops that looked far lower than the highest weren't climbed. No path was tried on which the atom stays behind in place of one of the sheet's, so a lower route may exist.", "lab_check": "The barriers are unchecked, as we found no measured one for a metal's passage through a known opening. Against related measurements, mostly on supported sheets or bulk crystals, r²SCAN+rVV10 missed two of our marks. Taking a top under the free atom's energy plus 0.3 eV as passable, it gave 4 of 5 reported outcomes (3 of them inferred with DFT's help), but not the only one that was blocked, Au at bilayer silica. For K on graphene it gave a binding 46% (0.46 eV) stronger, and a height just over 7% lower, than those on graphite, against marks of 25% and 7%. It met our marks on 6 bond lengths in graphene's holes (1.2% off on average; 4 are EXAFS fits of N-doped carbon powders) and on adatoms' sites and magnetism (5 of 6 right, but not Co's site).", "known_errors": "The search can miss a lower path or minimum. A second one, with other random starts and twice the effort, moved 5 of 58 random cases' barriers by over 0.1 eV: one down by 0.4 eV (53%), and four up by 8 to 14%. Another learned potential led DFT to a barrier over 0.1 eV lower in 2 of 27 (by 4 to 5%), and to such a deeper minimum in 1 of 28 (by 7% of its binding). Cells about twice as large moved 10 barriers by 0.05 eV on average (1.5% of their mean, but 45% of the smallest), and their binding energies by up to 7%, though the cases that depend most on the k-mesh weren't among them. In 4 cases VASP, on the same structures, differed by up to 0.02 eV in the barrier (at most 8%) and up to 0.13 eV in the binding energy (29% of that one).", "definitions": "A minimum counts if the guest has pulled none of the sheet's atoms from its place and lies within 3.3 Å of the defect's axis, or else only where no other was found. A landing is the lowest such one that an atom dropped from that side relaxed into, which can lie within the sheet, or at which the proposed paths stopped at over 2.1 Å from the middle on that side, if the way from there has the same top. A barrier is the path's top over that landing, so it leaves out the energy to get away again afterwards. The binding energy is the free atom's and the empty sheet's, less that of the deepest minimum that counts, which needn't lie on the path. A height is over the sheet's middle plane, as that lies about the atom. The solid metal is fcc Pt.", "empty_sheet": {"cell": "Mo27S53", "unstrained_lattice_constant_A": 3.172, "faces_are_alike": false, "widest_straight_channel_radius_to_the_nuclei_A": 1.81, "cell_moment_muB": {"r²SCAN+rVV10": 0.0, "HSE06+rVV10": 0.0, "rev-vdW-DF2": 0.0, "RPBE": 0.0}, "highest_filled_and_lowest_empty_level_from_the_upper_vacuum_eV": {"r²SCAN+rVV10": [-5.96, -4.96], "HSE06+rVV10": [-6.25, -4.8]}, "about": "This is the lowest form that was found from starts near the plain cut. One whose atoms have hopped to other sites could be lower.", "largest_move_as_the_opening_relaxed_A": 0.09}, "free_atom_moment_muB": {"r²SCAN+rVV10": 2.0, "HSE06+rVV10": 2.0, "rev-vdW-DF2": 2.0, "RPBE": 2.0}, "energies": {"barrier_from_above_eV": {"r²SCAN+rVV10": 4.58, "HSE06+rVV10": 4.35, "rev-vdW-DF2": 4.61, "RPBE": 4.66}, "barrier_from_below_eV": {"r²SCAN+rVV10": 1.78, "HSE06+rVV10": 1.47, "rev-vdW-DF2": 1.9, "RPBE": 2.16}, "binding_energy_eV": {"r²SCAN+rVV10": 6.05, "HSE06+rVV10": 5.9, "rev-vdW-DF2": 5.91, "RPBE": 4.77}, "top_over_the_free_atom_eV": {"r²SCAN+rVV10": -1.47, "HSE06+rVV10": -1.55, "rev-vdW-DF2": -1.31, "RPBE": -0.11}, "deepest_minimum_over_the_solid_metal_eV": {"r²SCAN+rVV10": 0.06}, "top_over_the_solid_metal_eV": {"r²SCAN+rVV10": 4.64}, "deepest_minimum_over_an_adatom_on_the_perfect_sheet_eV": {"r²SCAN+rVV10": -2.79, "HSE06+rVV10": -2.87, "rev-vdW-DF2": -2.69, "RPBE": -2.48}, "top_over_an_adatom_on_the_perfect_sheet_eV": {"r²SCAN+rVV10": 1.79, "HSE06+rVV10": 1.47, "rev-vdW-DF2": 1.92, "RPBE": 2.18}}, "agreement": {"barrier_from_above": "The 4 functionals span 0.31 eV (7% of r²SCAN+rVV10's value), and agree on the sign.", "binding_energy": "The 4 functionals span 1.28 eV (21% of r²SCAN+rVV10's value), and agree on the sign.", "top_over_the_free_atom": "The 4 functionals span 1.44 eV (98% of r²SCAN+rVV10's value), and agree on the sign."}, "rates": {"about": "log₁₀ of the passages a second of an atom at the upper landing, by Arrhenius's law with an assumed, and not calculated, attempt frequency of 10¹³ per second. It leaves out getting away on the far side, and the atom's leaving by easier ways.", "at_100_C": {"r²SCAN+rVV10": -48.9, "HSE06+rVV10": -45.8, "rev-vdW-DF2": -49.3, "RPBE": -49.9, "spread_in_decades": 4.2}, "at_400_C": {"r²SCAN+rVV10": -21.3, "HSE06+rVV10": -19.6, "rev-vdW-DF2": -21.5, "RPBE": -21.9, "spread_in_decades": 2.3}}, "landing_from_above": {"height_A": 1.74, "nearest_neighbours_A": {"Mo": [2.61, 2.61, 2.61]}, "guest_hirshfeld_moment_muB": 0.0, "guest_bader_charge_e": -0.42, "largest_move_of_a_sheet_atom_A": 0.09, "cell_moment_muB": {"r²SCAN+rVV10": 0.0, "HSE06+rVV10": 0.0, "rev-vdW-DF2": 0.0, "RPBE": 0.0}, "highest_filled_and_lowest_empty_level_from_the_upper_vacuum_eV": {"r²SCAN+rVV10": [-5.86, -4.68], "HSE06+rVV10": [-6.18, -4.57]}}, "landing_from_below": {"height_A": -2.66, "nearest_neighbours_A": {"S": [2.26, 2.26, 2.39], "Mo": [2.65]}, "guest_hirshfeld_moment_muB": 0.0, "guest_bader_charge_e": 0.09, "largest_move_of_a_sheet_atom_A": 0.23, "cell_moment_muB": {"r²SCAN+rVV10": 0.0, "HSE06+rVV10": 0.0, "rev-vdW-DF2": 0.0, "RPBE": 0.0}, "highest_filled_and_lowest_empty_level_from_the_upper_vacuum_eV": {"r²SCAN+rVV10": [-5.91, -4.94], "HSE06+rVV10": [-6.19, -4.79]}}, "top_of_the_path": {"height_A": -1.03, "nearest_neighbours_A": {"S": [2.25, 2.3], "Mo": [2.4, 2.64, 2.88]}, "guest_hirshfeld_moment_muB": 0.04, "guest_bader_charge_e": -0.27, "sheet_bonds_opened": ["Mo–S from 2.38 to 4.32 Å"], "largest_move_of_a_sheet_atom_A": 1.08, "cell_moment_muB": {"r²SCAN+rVV10": 0.0, "HSE06+rVV10": 0.0, "rev-vdW-DF2": 0.0, "RPBE": 0.0}, "highest_filled_and_lowest_empty_level_from_the_upper_vacuum_eV": {"r²SCAN+rVV10": [-5.78, -5.26], "HSE06+rVV10": [-6.18, -5.21]}, "energy_of_bending_the_sheet_alone_eV": 5.39}, "path": {"about": "From above to below, in r²SCAN+rVV10, without the finer mesh. Energies count from the landing from above, and the images' include the smearing's entropy.", "steps": [{"minimum_eV": 0.0, "height_A": 1.74, "nearest_neighbours_A": {"Mo": [2.61, 2.61, 2.61]}}, {"hop": "climbed", "top_eV": 4.41, "images_height_A": [1.74, 1.46, 1.03, 0.84, 0.57, 0.13, -0.49, -1.11], "images_eV": [0.0, 1.08, 3.15, 2.98, 3.5, 3.95, 4.41, 4.21], "images_cell_moment_muB": [0.0, 0.0, 0.0, 0.0, 0.0, 0.0, 2.0, 0.0], "its_dips_relaxed": [{"minimum_eV": 2.97, "height_A": 0.81, "nearest_neighbours_A": {"S": [2.25], "Mo": [2.57, 2.69, 2.69]}}]}, {"minimum_eV": 4.21, "height_A": -1.11, "nearest_neighbours_A": {"S": [2.22, 2.27], "Mo": [2.5, 2.7, 2.79]}}, {"hop": "climbed", "top_eV": 4.5, "images_height_A": [-1.11, -0.8, -1.03, -1.42, -2.0, -2.41], "images_eV": [4.21, 4.14, 4.5, 4.21, 3.84, 3.36], "images_cell_moment_muB": [0.0, 0.0, 0.0, 0.0, 0.0, 0.0], "its_dips_relaxed": [{"minimum_eV": 4.13, "height_A": -0.82, "nearest_neighbours_A": {"S": [2.3, 2.53, 2.54], "Mo": [2.4, 2.83, 2.83]}}]}, {"minimum_eV": 3.36, "height_A": -2.41, "nearest_neighbours_A": {"S": [2.21, 2.21, 2.33], "Mo": [2.91, 3.1, 3.1]}}, {"hop": "climbed", "top_eV": 3.5, "images_height_A": [-2.41, -2.66, -2.74, -2.97, -3.04, -2.85, -2.69, -2.66], "images_eV": [3.36, 3.27, 3.39, 3.5, 3.39, 3.2, 2.93, 2.8], "images_cell_moment_muB": [0, 0, 0, 0, 0, 0, 0, 0], "its_dips_relaxed": [{"minimum_eV": 2.64, "height_A": -2.69, "nearest_neighbours_A": {"S": [2.29, 2.29, 2.31], "Mo": [2.69]}}]}, {"minimum_eV": 2.8, "height_A": -2.66, "nearest_neighbours_A": {"S": [2.26, 2.26, 2.39], "Mo": [2.65]}}], "crosses_this_far_from_the_axis_A": 1.3, "higher_paths_tops_eV": [4.56]}, "structures": {"about": "Cartesian positions in Å, from r²SCAN+rVV10, of the guest and of 24 of the sheet's atoms about its way.", "cell": [[14.561, 8.407, 0.0], [-14.561, 8.407, 0.0], [0.0, 0.0, 17.0]], "empty": ["Mo 3.20 -1.85 -0.03", "Mo 1.58 0.91 -0.06", "S 3.15 0.00 1.51", "S 3.22 0.02 -1.57", "Mo 4.84 0.94 0.00", "Mo -1.58 0.91 -0.06", "S 0.00 0.00 -1.59", "Mo -3.23 3.72 0.00", "S -1.57 2.73 1.51", "S -1.63 2.78 -1.57", "Mo 0.00 3.70 -0.03", "S 1.57 2.73 1.51", "S 1.63 2.78 -1.57", "S 0.00 5.57 1.53", "S 0.00 5.60 -1.53", "Mo 3.23 3.72 0.00", "Mo -3.20 -1.85 -0.03", "S -1.58 -2.73 1.51", "S -1.59 -2.80 -1.57", "Mo 0.00 -1.82 -0.06", "S 1.58 -2.73 1.51", "S 1.59 -2.80 -1.57", "S -3.15 0.00 1.51", "S -3.22 0.02 -1.57"], "landing_from_above": ["Pt 0.00 0.00 1.76", "Mo 3.22 -1.86 -0.01", "Mo 1.65 0.95 -0.02", "S 3.21 0.00 1.53", "S 3.24 0.01 -1.56", "Mo 4.86 0.93 0.00", "Mo -1.65 0.95 -0.02", "S 0.00 0.00 -1.50", "Mo -3.24 3.74 0.00", "S -1.61 2.78 1.53", "S -1.63 2.80 -1.56", "Mo 0.00 3.72 -0.01", "S 1.61 2.78 1.53", "S 1.63 2.80 -1.56", "S 0.00 5.59 1.53", "S 0.00 5.60 -1.53", "Mo 3.24 3.74 0.00", "Mo -3.22 -1.86 -0.01", "S -1.60 -2.78 1.53", "S -1.61 -2.82 -1.56", "Mo 0.00 -1.90 -0.02", "S 1.60 -2.78 1.53", "S 1.61 -2.82 -1.56", "S -3.21 0.00 1.53", "S -3.24 0.01 -1.56"], "landing_from_below": ["Pt 1.74 1.01 -2.79", "Mo 3.21 -1.89 -0.05", "Mo 1.59 0.92 -0.15", "S 3.13 0.00 1.42", "S 3.38 -0.09 -1.68", "Mo 4.86 0.93 -0.03", "Mo -1.59 0.92 -0.07", "S -0.07 -0.04 -1.63", "Mo -3.24 3.73 0.01", "S -1.57 2.74 1.50", "S -1.66 2.79 -1.57", "Mo -0.03 3.73 -0.05", "S 1.57 2.71 1.43", "S 1.61 2.98 -1.68", "S 0.00 5.57 1.53", "S -0.02 5.64 -1.53", "Mo 3.24 3.74 -0.03", "Mo -3.20 -1.85 -0.02", "S -1.57 -2.73 1.51", "S -1.60 -2.82 -1.56", "Mo 0.00 -1.84 -0.07", "S 1.58 -2.73 1.50", "S 1.59 -2.83 -1.57", "S -3.15 0.00 1.51", "S -3.24 0.03 -1.57"], "top_of_the_path": ["Pt 0.61 1.20 -1.10", "Mo 3.32 -1.87 0.04", "Mo 2.48 1.32 0.39", "S 3.50 -0.19 1.80", "S 3.43 -0.02 -1.43", "Mo 5.09 0.79 0.10", "Mo -1.88 0.73 -0.37", "S -0.58 -0.44 -2.09", "Mo -3.23 3.69 -0.08", "S -1.57 2.58 1.31", "S -1.65 2.84 -1.70", "Mo 0.02 3.82 -0.07", "S 1.59 3.10 1.67", "S 1.75 3.13 -1.58", "S -0.03 5.64 1.52", "S 0.01 5.71 -1.55", "Mo 3.25 3.94 0.09", "Mo -3.35 -1.93 -0.11", "S -1.69 -2.73 1.44", "S -1.80 -2.99 -1.67", "Mo -0.24 -1.93 -0.27", "S 1.46 -2.62 1.41", "S 1.64 -2.74 -1.58", "S -3.24 -0.06 1.40", "S -3.55 -0.11 -1.75"]}, "run_times": ["relaxation with r²SCAN+rVV10 in our DFT code (3 atoms): 6 s on 8 vCPUs (AMD EPYC).", "starting structures, relaxed by the learned potential PET-MAD-S 1.6 (80 atoms): 47 s on 4 vCPUs (AMD EPYC).", "r²SCAN+rVV10 relaxations in our DFT code, with searches for lower electronic states, 29 runs (80 to 81 atoms): 99 to 1,178 s each on 16 vCPUs (AMD EPYC, Intel Xeon).", "a search for resting places and paths, by the learned potential PET-MAD-S 1.6 (81 atoms): 955 s on 8 vCPUs (Intel Xeon).", "r²SCAN+rVV10 climbing elastic band in our DFT code, with a search for lower electronic states at its top, 4 runs (81 atoms): 771 to 7,386 s each on 16 vCPUs (AMD EPYC, Intel Xeon).", "single points in our DFT code, with searches for lower electronic states, by r²SCAN+rVV10, rev-vdW-DF2, RPBE, 5 runs (1 to 81 atoms): 229 to 2,114 s each on 16 vCPUs (AMD EPYC, Intel Xeon).", "HSE06+rVV10 single point in our DFT code, started from r²SCAN+rVV10's, with searches for lower electronic states, 3 runs (81 atoms): 46 to 70 s each on one H100.", "single points in our DFT code, with searches for lower electronic states, by r²SCAN+rVV10 (80 atoms): 522 s on 16 vCPUs (Intel Xeon).", "HSE06+rVV10 single point in our DFT code, started from r²SCAN+rVV10's, with searches for lower electronic states, 2 runs (1 to 80 atoms): 41 to 45 s each on one H200.", "r²SCAN+rVV10 relaxation of the solid metal in our DFT code (1 atoms): 10 s on 8 vCPUs (AMD EPYC)."]}